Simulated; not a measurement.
{"formula": "AlP", "space_group": "P6_3mc", "property": "band gap under pressure", "method": {"name": "r²SCAN, from cells of slightly less and more volume with the shape and atoms relaxed, at 0 K", "program": "dft", "known_error": "In our tests of r²SCAN on nine mostly stiff crystals without moments, the gap's dE/d ln V was on average 1.0 eV from the measured one and its dE/dP 7 meV per GPa, though a soft crystal's error per GPa can be many times that."}, "notes": ["The remaining notes are on the crystal's structure and ground state.", "The gap in r²SCAN is typically 20 to 30% too narrow, by our tests."], "caution": "Some of these results are doubtful; see the notes after them.", "structure": {"cell": {"a": 3.868, "c": 6.35}, "sites": [["Al", "2b", "1/3", "2/3", 0], ["P", "2b", "1/3", "2/3", 0.3748]], "relaxed_in": "r²SCAN", "starting_structure": "a calculated one from the Alexandria database"}, "values": {"gap_slope_with_pressure_meV_per_GPa": -8.4, "gap_slope_with_log_volume_eV": 0.76, "least_direct_gap_slope_with_log_volume_eV": -3.6, "hydrostatic_bulk_modulus_GPa": 90.4}, "measured": ["Measured on AlP (F-43m): bulk modulus 95 GPa."], "ground_state": {"method": "r²SCAN", "program": "dft", "energy_above_hull_meV_per_atom": 5, "band_gap_eV": 2.3, "magnetic_order": "none"}, "notes_on_the_results": {"notes": ["With 2% less and more volume (steps of 0.02 in ln V), and the shape and atoms relaxed, the pressure changes by +1.88 and −1.73 GPa, which is a bulk modulus of 90.4 GPa. Each 1% of volume changes a by 0.34% and c by 0.33%.", "The r²SCAN gap changes by −16 meV when squeezed and by +14 meV when stretched, so dE/d ln V is 0.76 eV and dE/dP is −8.4 meV per GPa.", "The least direct gap changes by +72 meV when squeezed and by −72 meV when stretched, so its dE/d ln V is −3.60 eV and its dE/dP is 39.9 meV per GPa.", "A slope of under 1 eV in the volume is within the method's error, so even its sign is unsure.", "The remaining notes are on the crystal's structure and ground state.", "The crystal lies 5 meV per atom above another structure of this formula, a measured one (COD 9008831) in space group F-43m."]}, "run_times": {"this_property": ["r²SCAN relaxation in a fixed cell, 5 runs (4 atoms, 600 k-points): from 6 s (1 step) to 11 s (3 steps) on 4 vCPUs (AMD EPYC), summing to 41 s.", "r²SCAN single point with band energies, 3 runs (4 atoms, 144 k-points, bands at 48 k-points): 5 to 6 s each on 4 vCPUs (AMD EPYC), summing to 17 s.", "Together these used 3.9 vCPU-minutes."]}}